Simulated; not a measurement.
{"subject": "A step of wet etching: the Ge–Ge bond of GeH(GeH₃)(SiH₃)–GeH₃, attacked in water by HO₂⁻, as an oxidant, with 3 further water molecules", "context": "The cluster is a free molecule that stands for one site of SiGe, with no lattice to hold it. The etchant is met in the SC-1 clean. Clusters and etchants are crossed systematically, so this needn't be a workable etch, and one step's rate isn't a film's etch rate.", "cluster_smiles": "[SiH3][GeH:1]([GeH3])[GeH3:2]", "etchant_smiles": "[O-:3][OH:4]", "numbered_atoms": "1 is the centre, 2 leaves it, and 3 or an atom like it attacks, and parts from 4. Protons on N, O, S and halogens are free to move, so the names are of the starting forms.", "total_charge": -1, "method": {"search": "A learned potential (OrbMol-v2), with a correction for the solvent that we fitted to DFT, searched at random for the complexes, intermediates and saddles, with protons passing directly or by way of the other molecules. It kept only paths on which the named etchant breaks the named bond, though a water may bind the centre too, and which leave the cluster's other bonds whole. So an attack by another of the molecules, on another bond or on a capping group may be faster. Most of that search ran on a quicker network that we taught to copy the potential, which then refined the lowest. All structures are closed shells, so no path by way of radicals, or of the solid's own electrons and holes, was searched.", "structures_and_vibrations": "B3LYP-D4 in PySCF, in a C-PCM continuum of water with SMD's radii (but at least 2 Å for metals), then converged the lowest candidates, followed each saddle downhill to both its ends by relaxations in short steps, and gave the vibrations, by differences of its forces. Its basis is def2-SVP on H to F, and def2-TZVP on heavier atoms without the main groups' f functions, with diffuse functions on N, chalcogens and halogens. Every structure, vibration and energy here is from DFT or beyond. ", "energies": "Final energies are single points by PySCF, in the def2-TZVPD basis with density fitting, in SMD's continuum of water at 25 °C, with SMD18's radii for Br and I and at least 2 Å for each metal. Elements past Kr have def2's scalar-relativistic core potentials, and there is no other relativity, no spin–orbit coupling and no counterpoise correction. The second continuum is C-PCM, with 1.2 times the van der Waals radii (1.32 Å for H, and at least 2.4 Å for metals) and no surface tensions. The values in a vacuum are on the same structures. There most ions with two or more negative charges don't bind their last electrons, which only the basis holds in. CCSD(T) is a composite estimate of its basis limit in a vacuum, with ωB97M-V's solvation energy added: Hartree–Fock in quadruple zeta, MP2's correlation extrapolated from triple and quadruple zeta (both by PySCF), and Psi4's DLPNO-CCSD(T) less its local MP2 in triple zeta, with its normal cut-offs, but for a tight one on pairs and looser ones on triples. The bases are jun-cc-pV(n+d)Z for H, B to F and Al to Cl, cc-pwCVnZ for the d block, and aug-cc-pwCVnZ less its highest diffuse shell for the heavier p block, with core potentials from Cu on. The d block's outer cores and the heavier p block's d shells are correlated, and other cores are frozen. On 14 small reactions of ours, the local approximation was 0.014 eV (0.6% of their mean size) from canonical CCSD(T) on average, and at most 0.04 eV (3%), and bound every complex a little too weakly.", "charges_and_bond_orders": "Charges, Wiberg's bond orders (both in intrinsic atomic orbitals) and frontier levels are ωB97M-V's in SMD. Atoms are numbered by their lines in that point's own structure, and angles are in degrees.", "free_energies": "A free energy adds to each method's energy the zero-point and thermal terms of a rigid rotor and harmonic oscillator, with Grimme's free-rotor entropy for soft modes, at 1 mol/L. Each state is the lowest arrangement that was found for it, with no symmetry number or entropy of conformers, so values are for one bond. Changes of conformer and of hydrogen bonds, the moves of protons away from an intermediate's centre or within the reactants' and products' complexes, and a metal's uptake of water are all taken to be fast.", "barriers_and_rates": "The barrier is the largest rise in free energy along the path, from the separate reactants, their complex, or any intermediate that is reached before that rise's top. B3LYP-D4, with estimated thermal terms, judges which minima off the path are so reached. But where such a minimum seemed deep enough to raise the barrier, and its way in lay within about 30 kJ/mol of that top, ωB97M-V at 25 °C settles it for all methods. Every method's barrier is along the path that is lowest by ωB97M-V, which needn't be its own lowest. Rates are Eyring's, with no tunnelling or recrossing. The continuum is that of pure water at 25 °C at every temperature, which is a rough stand-in for a hot or concentrated bath, and its own entropy is counted in the energy. Bringing molecules together costs a gas's entropy here, so a barrier from the separate reactants probably grows too fast with temperature, by roughly 15 kJ/mol in 100 K, and these rates give no reliable activation energy."}, "known_errors": "These calculations missed their check against measurements, in every method. On 31 measured rates of molecules in water, ωB97M-V's barriers are 13 kJ/mol (17%) off on average, which is over a hundredfold in rate. It orders 49 of 53 clearly different pairs of molecules' rates rightly, but its differences are about as far off as the measured ones are large. Against 19 etch rates of Si, Ge and their compounds, each taken as one site's barrier, it's 27 kJ/mol (30%) off, and orders only 16 of 21 clear pairs rightly, so it doesn't predict selectivities. Its 22 activation energies are 30 kJ/mol (51%) too low on average. No molecule tested an oxidation, fluoride's attack on Si, or any bond of Si or Ge but Si–O, and nothing tested HfO₂, ZrO₂, a low-k film or any III–V compound but AlN. For bonds of Ge, ωB97M-V rightly makes SiGe slower than Si in TMAH, but with a barrier 40 kJ/mol (46%) too high. That of Ge in H₂O₂ is 57 (83%) too high, which wrongly makes it slower than Si there, though it really etches far faster. In our oxidations by peroxides, ωB97M-V is on average 14 kJ/mol (about 12% of the barrier) above CCSD(T) at 100 highest saddles whose O–O is over 1.7 Å, by up to 49, but on average level with it at 292 shorter ones. So a barrier with a long O–O is probably too high, and its choice between two mechanisms with unlike O–O lengths is unreliable. The products' complex is the lowest oxidised form that was found, which may lie further steps beyond the last saddle. In our own tests, three new searches in place of the one, with an earlier and less thorough way of following them up, moved 102 barriers by 4 kJ/mol (6%) on average, 13 of them by over 10, and by at most 26. Converging and vibrating the structures again in a triple-zeta basis on every atom moved 21 smaller cases' barriers by 1.2 kJ/mol (1.4%) on average, and by at most 4. The forces leave out the grid's response. Adding it, on a finer grid, moved 34 structures' free energies by 0.3 kJ/mol on average (0.4% of a typical barrier), and by at most 3.", "separate_reactants": {"about": "The zero of every level is the cluster alone at 1 mol/L, and the etchant together with its waters at 1 mol/L, each in the continuum. The etchant's waters are arranged as in a further search, for forms with fewer hydrogen bonds, whose softer vibrations lower the free energy. ", "cluster": {"centre": "Ge2", "centre's_charge": -0.03, "centre's_neighbours": [{"atoms": "Ge2–Ge4", "group": "GeH₃, which leaves", "length_ang": 2.439, "bond_order": 0.99, "charge": 0.28}, {"atoms": "Ge2–Si1", "group": "SiH₃", "length_ang": 2.389, "bond_order": 1.0, "charge": 0.44, "angle_from_the_leaving_atom": 111}, {"atoms": "Ge2–Ge3", "group": "GeH₃", "length_ang": 2.439, "bond_order": 0.99, "charge": 0.28, "angle_from_the_leaving_atom": 110}, {"atoms": "Ge2–H8", "group": "H", "length_ang": 1.548, "bond_order": 0.96, "charge": -0.06, "angle_from_the_leaving_atom": 109}], "highest_filled_eV": -9.323, "lowest_empty_eV": 1.135}, "etchant_with_its_waters": {"molecules": "HO₂⁻ + 3 H₂O", "highest_filled_eV": -8.871, "imaginary_modes_counted_as_real_per_cm": ["54i"]}}, "mechanism": "oxidation in one step", "lowest_path_found": [{"point": "the reactants' complex", "molecules": "Ge₃SiH₁₀ + HO₂⁻ + 3 H₂O", "free_energy_at_25_C_kJ_per_mol": {"ωB97M-V": 28.5, "PBE0-D3(BJ)": 28.9, "r²SCAN-D4": 28.6, "LC-ωPBE-D3(BJ)": 29.8, "ωB97M-V in C-PCM": 42.7}, "energy_without_thermal_terms_by_ωB97M-V_kJ_per_mol": -28.9, "centre": "Ge2", "centre's_charge": -0.03, "centre's_neighbours": [{"atoms": "Ge2–Ge4", "group": "GeH₃, which leaves", "length_ang": 2.438, "bond_order": 0.99, "charge": 0.29}, {"atoms": "Ge2–Si1", "group": "SiH₃", "length_ang": 2.39, "bond_order": 0.99, "charge": 0.44, "angle_from_the_leaving_atom": 115}, {"atoms": "Ge2–Ge3", "group": "GeH₃", "length_ang": 2.441, "bond_order": 0.99, "charge": 0.28, "angle_from_the_leaving_atom": 109}, {"atoms": "Ge2–H13", "group": "H", "length_ang": 1.551, "bond_order": 0.96, "charge": -0.06, "angle_from_the_leaving_atom": 107}], "imaginary_modes_counted_as_real_per_cm": ["2i"]}, {"point": "saddle 1", "what": "Between the two ends of its descents, Ge2–O5 forms, Ge4–O5 forms, Ge2–Ge4 breaks and O5–O6 breaks.", "unstable_mode_per_cm": "534i", "that_mode_mostly_changes": ["O5–O6", "Ge2–O5", "Ge4–O5"], "free_energy_at_25_C_kJ_per_mol": {"ωB97M-V": 135.7, "PBE0-D3(BJ)": 122.9, "r²SCAN-D4": 90.5, "LC-ωPBE-D3(BJ)": 167.5, "ωB97M-V in C-PCM": 129.6}, "energy_without_thermal_terms_by_ωB97M-V_kJ_per_mol": 65.5, "centre": "Ge2", "centre's_charge": 0.01, "centre's_neighbours": [{"atoms": "Ge2–Ge4", "group": "GeH₃(O), which leaves", "length_ang": 2.596, "bond_order": 0.67, "charge": 0.47}, {"atoms": "Ge2–Si1", "group": "SiH₃", "length_ang": 2.381, "bond_order": 0.99, "charge": 0.44, "angle_from_the_leaving_atom": 130}, {"atoms": "Ge2–Ge3", "group": "GeH₃", "length_ang": 2.448, "bond_order": 0.97, "charge": 0.25, "angle_from_the_leaving_atom": 103}, {"atoms": "Ge2–O5", "group": "O(Ge)(O)", "length_ang": 2.453, "bond_order": 0.24, "charge": -0.57, "hydrogen_bonds_accepted": 1, "angle_from_the_leaving_atom": 48}, {"atoms": "Ge2–H13", "group": "H", "length_ang": 1.56, "bond_order": 0.94, "charge": -0.08, "angle_from_the_leaving_atom": 99}], "other_changing_bonds": [{"atoms": "Ge4–O5", "length_ang": 2.05, "bond_order": 0.4}, {"atoms": "O5–O6", "length_ang": 1.718, "bond_order": 0.71}]}, {"point": "the products' complex", "molecules": "Ge₂SiH₇O⁻ + GeH₄O + 3 H₂O", "free_energy_at_25_C_kJ_per_mol": {"ωB97M-V": -296.5, "PBE0-D3(BJ)": -287.1, "r²SCAN-D4": -298.3, "LC-ωPBE-D3(BJ)": -294.8, "ωB97M-V in C-PCM": -295.2}, "energy_without_thermal_terms_by_ωB97M-V_kJ_per_mol": -368.3, "centre": "Ge2", "centre's_charge": 0.53, "centre's_neighbours": [{"atoms": "Ge2–Ge4", "group": "GeH₃(O), which leaves", "length_ang": 4.324, "bond_order": 0, "charge": 0.81}, {"atoms": "Ge2–Si1", "group": "SiH₃", "length_ang": 2.405, "bond_order": 0.95, "charge": 0.38}, {"atoms": "Ge2–Ge3", "group": "GeH₃", "length_ang": 2.451, "bond_order": 0.95, "charge": 0.22}, {"atoms": "Ge2–O5", "group": "O", "length_ang": 1.786, "bond_order": 0.87, "charge": -0.96, "hydrogen_bonds_accepted": 3}, {"atoms": "Ge2–H13", "group": "H", "length_ang": 1.559, "bond_order": 0.91, "charge": -0.12}]}], "barrier": {"at_25_C_kJ_per_mol": {"ωB97M-V": 135.7, "PBE0-D3(BJ)": 122.9, "r²SCAN-D4": 90.5, "LC-ωPBE-D3(BJ)": 167.5, "ωB97M-V in C-PCM": 129.6}, "range_over_the_methods_kJ_per_mol": 77.0, "that_range_as_percent_of_ωB97M-V's_barrier": 57, "by_ωB97M-V_it_runs": "from the separate reactants to saddle 1", "its_parts_by_ωB97M-V_kJ_per_mol": {"energy_in_a_vacuum": -0.9, "the_continuum": 66.4, "zero_point_energy": 8.3, "thermal_enthalpy": -3.2, "minus_T_times_entropy": 65.2}, "the_same_rise_by_the_structures'_B3LYP-D4_kJ_per_mol": 125.8}, "rates": [{"celsius": 25, "barrier_by_ωB97M-V_kJ_per_mol": 135.7, "log10_of_the_rate_per_second_with_1_mol_per_L_of_etchant": {"ωB97M-V": -11.0, "PBE0-D3(BJ)": -8.7, "r²SCAN-D4": -3.1, "LC-ωPBE-D3(BJ)": -16.5, "ωB97M-V in C-PCM": -9.9}, "log10_of_the_dilute_rate_constant_from_the_separate_reactants_by_ωB97M-V_L_per_mol_s": -11.0}, {"celsius": 80, "barrier_by_ωB97M-V_kJ_per_mol": 147.1, "log10_of_the_rate_per_second_with_1_mol_per_L_of_etchant": {"ωB97M-V": -8.9, "PBE0-D3(BJ)": -7.0, "r²SCAN-D4": -2.2, "LC-ωPBE-D3(BJ)": -13.6, "ωB97M-V in C-PCM": -8.0}}], "net_reaction": {"about": "That bond's reaction with the neutral reagent, between separate molecules in the continuum with no explicit water, each at 1 mol/L but for water, which is pure. The path's own products may differ from these, as by taking up water. Against eight measured equilibria, ωB97M-V's net reactions are 28 kJ/mol (109%) too favourable for the four in which HF replaces a borate's OH, and 6 (47%) off on average for the rest.", "smiles": "OO + [SiH3][GeH]([GeH3])[GeH3] >> O + [SiH3][GeH]([GeH3])[O][GeH3]", "free_energy_at_25_C_kJ_per_mol": {"ωB97M-V": -332.7, "PBE0-D3(BJ)": -316.5, "r²SCAN-D4": -326.0, "LC-ωPBE-D3(BJ)": -330.4, "CCSD(T)": -337.8, "ωB97M-V in C-PCM": -326.5}, "energy_without_thermal_terms_by_ωB97M-V_kJ_per_mol": -345.7}, "starts_in_the_search": 7706, "series": ["GeH–GeH₃, with SiH₃ or GeH₃ on the centre, in which what changes is the number of GeH₃ groups on the centre", "GeH(GeH₃)(SiH₃)–GeH₃ with each etchant"], "structures_ang": {"the separate cluster": ["Si -0.802 1.005 1.896", "Ge -0.627 -0.116 -0.207", "Ge 0.534 1.290 -1.828", "Ge 0.560 -2.231 0.048", "H -1.515 0.162 2.893", "H -1.540 2.289 1.757", "H 0.556 1.301 2.423", "H -2.052 -0.408 -0.736", "H 0.637 0.581 -3.195", "H 1.963 1.597 -1.334", "H -0.204 2.631 -2.033", "H -0.168 -3.163 1.040", "H 0.675 -2.961 -1.307", "H 1.985 -1.978 0.582"], "the reactants' complex": ["Si 0.796 0.841 -2.123", "Ge 2.095 -0.589 -0.716", "Ge 1.833 -2.937 -1.330", "Ge 1.712 -0.333 1.678", "O -1.801 0.813 0.850", "O -2.103 0.597 2.265", "O -0.342 2.993 0.858", "O -4.053 1.766 -0.126", "O -1.876 -1.607 -0.180", "H 1.054 0.484 -3.545", "H 1.187 2.261 -1.928", "H -0.658 0.704 -1.866", "H 3.581 -0.227 -0.972", "H 0.417 -3.447 -0.989", "H 2.064 -3.144 -2.843", "H 2.849 -3.810 -0.562", "H 0.388 -0.997 2.109", "H 1.681 1.147 2.113", "H 2.855 -1.028 2.451", "H -1.308 0.133 2.582", "H -0.886 2.143 0.849", "H 0.550 2.704 1.097", "H -4.069 2.704 0.113", "H -3.191 1.416 0.262", "H -0.959 -1.909 -0.251", "H -1.817 -0.679 0.207"], "saddle 1": ["Si -0.042 -2.160 -2.444", "Ge 0.749 -1.942 -0.209", "Ge -0.983 -2.693 1.350", "Ge 1.758 0.124 0.996", "O 0.898 0.424 -0.841", "O 0.804 1.892 -1.728", "O 0.574 3.905 0.112", "O -1.723 0.820 -0.298", "O -1.657 2.844 1.522", "H 0.988 -1.685 -3.407", "H -1.266 -1.338 -2.634", "H -0.384 -3.564 -2.815", "H 1.947 -2.927 -0.039", "H -1.328 -4.192 1.184", "H -2.290 -1.897 1.121", "H -0.561 -2.469 2.820", "H 3.093 0.791 0.578", "H 0.846 1.114 1.755", "H 2.231 -0.849 2.164", "H 1.689 1.848 -2.125", "H 0.695 3.179 -0.550", "H -0.188 3.605 0.653", "H -2.058 -0.007 0.081", "H -0.764 0.634 -0.501", "H -1.318 2.474 2.350", "H -1.715 2.069 0.905"], "the products' complex": ["Si 2.285 0.783 1.177", "Ge -0.064 0.547 1.633", "Ge -0.609 -1.651 2.570", "Ge 0.279 -2.132 -1.743", "O -1.009 0.832 0.144", "O 0.006 -0.355 -1.926", "O 1.424 1.933 -2.498", "O -0.469 3.188 -0.835", "O -3.105 -0.737 -0.080", "H 2.734 -0.165 0.125", "H 2.605 2.164 0.723", "H 3.077 0.512 2.409", "H -0.459 1.622 2.691", "H -2.028 -1.669 3.182", "H -0.548 -2.760 1.500", "H 0.383 -2.033 3.695", "H -1.057 -2.801 -1.366", "H 1.339 -2.382 -0.655", "H 0.770 -2.592 -3.125", "H -0.393 0.076 -1.089", "H -2.730 -1.556 -0.437", "H 1.031 1.036 -2.382", "H -0.730 2.285 -0.444", "H -1.246 3.486 -1.330", "H -2.307 -0.125 0.021", "H 0.818 2.493 -1.962"]}, "run_times": ["search by a learned potential (OrbMol-v2) plus a model of solvation (26 atoms): 836 s on 32 vCPUs (AMD EPYC).", "convergence of saddles, with the descents to their ends, by B3LYP-D4 in C-PCM water, in PySCF, 2 runs (26 atoms): 1,771 to 1,783 s each on 8 vCPUs (AMD EPYC).", "relaxation of the lowest candidates by B3LYP-D4 in C-PCM water, in PySCF, 3 runs (15 to 26 atoms): 184 to 562 s each on 8 vCPUs (AMD EPYC).", "vibrations by B3LYP-D4 in C-PCM water, in PySCF, 3 runs (26 atoms): 483 to 738 s each on 32 vCPUs (AMD EPYC, Intel Xeon).", "search by a learned potential (OrbMol-v2) plus a model of solvation, 3 runs (12 to 15 atoms): 20 to 329 s each on 16 vCPUs (AMD EPYC, Intel Xeon).", "relaxation of the lowest candidates by B3LYP-D4 in C-PCM water, in PySCF, 4 runs (3 to 14 atoms): 17 to 139 s each on 4 vCPUs (AMD EPYC).", "vibrations by B3LYP-D4 in C-PCM water, in PySCF, 2 runs (14 to 15 atoms): 149 to 206 s each on 16 vCPUs (AMD EPYC).", "vibrations by B3LYP-D4 in C-PCM water, in PySCF, 3 runs (3 to 12 atoms): 7 to 170 s each on 4 vCPUs (AMD EPYC).", "search by a learned potential (OrbMol-v2) plus a model of solvation, 2 runs (3 to 4 atoms): 10 to 60 s each on 4 vCPUs (AMD EPYC).", "def2-TZVPD single points in PySCF, in four functionals in SMD water, and in ωB97M-V also in C-PCM and a vacuum, 8 runs (3 to 26 atoms): 18 to 1,281 s each on 4 vCPUs (AMD EPYC, Intel Xeon)."]}